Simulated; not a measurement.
{"material": "amorphous Mg₀.₈Al₀.₂O₁.₁ on GaN", "family": "amorphous insulators on GaN and silicon carbide", "design": {"channel": "GaN", "host": "Mg", "guest": "Al", "share": 0.2, "nitrogen": 0}, "what": "one cell of amorphous Mg₀.₈Al₀.₂O₁.₁", "formula": "Al12Mg48O66", "method": "Quenched from the melt with the learned potential PET-MAD, which also gave the vibrations, and relaxed with its cell in r²SCAN (our DFT code). The gap with vibrations is from one snapshot, so its difference from the gap at rest is noisy. A gap is at Γ. It passes over one filled level for every 20 anions, and up to as many empty ones that are spread over fewer than ten atoms. The optical permittivity is from r²SCAN in VASP.", "check_against_measurements": {"summary": "Barriers for holes were compared with 18 photoemission values from three groups, mostly of simple oxides on GaN. A change of insulator within one group's values was 0.63 eV off, against 1.03 eV for predicting no change, but among the metal oxides alone it was hardly better than predicting no change. Barriers for electrons failed the same check (1.6 eV off, no better than no change), and oxynitrides, the interface's own dipole and the other properties are unchecked.", "properties": {"barrier for holes": {"bar": "missed, with an error in a change of 0.63 eV, where 0.5 was allowed and predicting no change gives 1.03", "least_change_taken_as_resolved": "0.65 eV"}}, "failed": {"barrier for electrons": "an error in a change of 1.63 eV, against a bar of 0.50 and 1.60 for predicting no change"}}, "caveats": ["The hybrid's gaps of these glasses can miss those of real films by about 2 eV either way. Silica's is 9.9 eV against a measured 8.9 (Afanas'ev and Stesmans, 2000), and MgO's barriers on GaN are 2.3 eV for holes and 0.1 for electrons, against a measured 1.2 and 2.8 (Supardan and colleagues, 2019)."], "caution": "Some of these results are doubtful; see the notes after them.", "quench_ps": 14.1, "partly_crystallised": false, "density_g_cm3": 2.733, "optical_permittivity_zz": 2.721, "gap_ev": {"r2scan": 3.605, "hse06": 4.6, "dielectric_dependent_pbe0": 6.452, "dielectric_dependent_pbe0_with_vibrations": 6.244}, "cations": {"Al": {"anions_around": 4.0, "median_bond_angstrom": 1.761}, "Mg": {"anions_around": 4.292, "median_bond_angstrom": 2.003}}, "largest_force_left_ev_angstrom": 0.021, "structure_from_learned_potential": {"lattice_angstrom": [[11.562, 0.0, 0.0], [0.0, 11.562, 0.0], [0.0, 0.0, 11.562]], "sites_fractional": [["Mg", 0.8542, 0.9312, 0.9772], ["O", 0.8851, 0.6869, 0.4019], ["Mg", 0.8059, 0.6538, 0.0106], ["O", 0.8587, 0.9082, 0.3321], ["Mg", 0.5922, 0.6466, 0.5054], ["Mg", 0.7989, 0.8136, 0.4718], ["Mg", 0.5552, 0.2558, 0.891], ["Mg", 0.8868, 0.8484, 0.7289], ["Al", 0.7695, 0.0353, 0.3276], ["O", 0.6373, 0.805, 0.5166], ["O", 0.8015, 0.3959, 0.3642], ["O", 0.491, 0.9555, 0.6443], ["Mg", 0.1651, 0.1921, 0.185], ["Al", 0.5481, 0.3375, 0.1562], ["O", 0.1096, 0.8551, 0.6962], ["Al", 0.365, 0.3826, 0.7816], ["O", 0.9246, 0.6964, 0.6543], ["Mg", 0.6553, 0.9012, 0.6568], ["O", 0.2707, 0.8279, 0.1467], ["Al", 0.8676, 0.0732, 0.5676], ["O", 0.6378, 0.6682, 0.9507], ["O", 0.6211, 0.2456, 0.057], ["O", 0.692, 0.99, 0.0043], ["Mg", 0.1142, 0.945, 0.8481], ["O", 0.9897, 0.4415, 0.7087], ["O", 0.0531, 0.0285, 0.2642], ["Al", 0.1144, 0.9436, 0.573], ["O", 0.6359, 0.571, 0.368], ["O", 0.1139, 0.59, 0.0799], ["O", 0.622, 0.0119, 0.3435], ["O", 0.5318, 0.781, 0.2291], ["Mg", 0.386, 0.9006, 0.7658], ["Mg", 0.3816, 0.2755, 0.3235], ["O", 0.7828, 0.129, 0.4512], ["O", 0.422, 0.6791, 0.504], ["O", 0.3059, 0.3945, 0.4154], ["Al", 0.1201, 0.3222, 0.9117], ["Mg", 0.3633, 0.5069, 0.1524], ["O", 0.3524, 0.4701, 0.6555], ["O", 0.0557, 0.4664, 0.2851], ["O", 0.009, 0.2505, 0.1906], ["O", 0.4447, 0.8825, 0.9272], ["Mg", 0.4703, 0.844, 0.5095], ["O", 0.9478, 0.9655, 0.8346], ["Mg", 0.4889, 0.1292, 0.6605], ["Mg", 0.02, 0.6843, 0.5076], ["O", 0.5607, 0.2899, 0.3015], ["Mg", 0.8689, 0.4091, 0.8621], ["Mg", 0.3438, 0.3147, 0.5588], ["O", 0.1785, 0.2862, 0.5959], ["Mg", 0.0608, 0.4225, 0.1154], ["O", 0.5455, 0.4912, 0.1298], ["Mg", 0.8154, 0.2996, 0.5035], ["O", 0.4552, 0.0173, 0.1678], ["Mg", 0.5194, 0.5468, 0.9656], ["Mg", 0.9449, 0.3401, 0.3123], ["Mg", 0.5525, 0.0756, 0.0505], ["Mg", 0.311, 0.5637, 0.4441], ["O", 0.855, 0.5862, 0.8578], ["O", 0.2276, 0.4104, 0.8419], ["O", 0.8072, 0.1208, 0.212], ["O", 0.1865, 0.3154, 0.0499], ["O", 0.3575, 0.5962, 0.9992], ["Mg", 0.3305, 0.2323, 0.0414], ["Mg", 0.2884, 0.9873, 0.199], ["O", 0.7345, 0.3868, 0.7659], ["O", 0.8151, 0.9368, 0.5992], ["Mg", 0.0171, 0.2833, 0.6508], ["Mg", 0.6057, 0.4235, 0.6749], ["O", 0.3764, 0.244, 0.7193], ["O", 0.591, 0.5916, 0.6701], ["O", 0.8222, 0.2258, 0.8931], ["Mg", 0.1294, 0.6164, 0.2468], ["Mg", 0.6137, 0.6324, 0.2092], ["O", 0.0773, 0.8493, 0.4607], ["Mg", 0.0841, 0.764, 0.0691], ["Mg", 0.1246, 0.1659, 0.4655], ["Mg", 0.2282, 0.1506, 0.7128], ["O", 0.1183, 0.6128, 0.7854], ["O", 0.4944, 0.4126, 0.8536], ["O", 0.0881, 0.2088, 0.8121], ["O", 0.2399, 0.0888, 0.0764], ["Mg", 0.3634, 0.7579, 0.271], ["O", 0.3921, 0.3312, 0.1594], ["O", 0.2628, 0.0133, 0.8102], ["Al", 0.9655, 0.5876, 0.751], ["Mg", 0.6364, 0.4093, 0.3895], ["O", 0.2533, 0.1525, 0.3295], ["Mg", 0.7042, 0.6527, 0.7881], ["Mg", 0.602, 0.1788, 0.4278], ["O", 0.1468, 0.564, 0.5184], ["O", 0.0013, 0.4003, 0.9582], ["Mg", 0.9552, 0.128, 0.8787], ["Mg", 0.8771, 0.7548, 0.2207], ["O", 0.6429, 0.3267, 0.5363], ["O", 0.1747, 0.7991, 0.9207], ["O", 0.016, 0.0608, 0.5545], ["O", 0.721, 0.8251, 0.7928], ["O", 0.0467, 0.7719, 0.2396], ["O", 0.9054, 0.7896, 0.0481], ["O", 0.445, 0.1776, 0.4943], ["O", 0.2984, 0.6045, 0.2787], ["Mg", 0.1672, 0.4798, 0.6736], ["Al", 0.5199, 0.9277, 0.2691], ["Al", 0.0207, 0.8939, 0.3268], ["O", 0.6197, 0.17, 0.7554], ["Mg", 0.8066, 0.5592, 0.3333], ["O", 0.4396, 0.1521, 0.9483], ["Mg", 0.4214, 0.6255, 0.6661], ["O", 0.8583, 0.202, 0.654], ["O", 0.9353, 0.0718, 0.0355], ["O", 0.2314, 0.0403, 0.5624], ["O", 0.3955, 0.9114, 0.3689], ["O", 0.3305, 0.7425, 0.7398], ["Al", 0.1853, 0.748, 0.774], ["Al", 0.752, 0.2374, 0.759], ["O", 0.7809, 0.625, 0.1771], ["Mg", 0.343, 0.056, 0.4413], ["Al", 0.9548, 0.1095, 0.1782], ["Mg", 0.7693, 0.1521, 0.0416], ["Mg", 0.3398, 0.019, 0.9596], ["Mg", 0.6138, 0.8451, 0.9329], ["Mg", 0.1288, 0.4145, 0.4346], ["Mg", 0.1983, 0.5575, 0.9396], ["Mg", 0.3372, 0.7686, 0.0028], ["O", 0.9978, 0.2925, 0.4657]]}, "structure_after_r2scan": {"lattice_angstrom": [[11.721, 0.232, 0.066], [0.232, 11.363, -0.166], [0.066, -0.166, 11.623]], "sites_fractional": [["Mg", 0.8552, 0.9307, 0.9779], ["O", 0.8884, 0.6844, 0.4022], ["Mg", 0.8018, 0.6531, 0.011], ["O", 0.8583, 0.9046, 0.3323], ["Mg", 0.591, 0.6415, 0.5096], ["Mg", 0.7939, 0.8141, 0.4691], ["Mg", 0.5616, 0.2526, 0.8932], ["Mg", 0.8767, 0.8487, 0.7311], ["Al", 0.772, 0.0367, 0.3257], ["O", 0.6366, 0.8005, 0.5167], ["O", 0.8071, 0.3966, 0.3655], ["O", 0.4879, 0.9509, 0.6484], ["Mg", 0.1728, 0.2158, 0.1778], ["Al", 0.5449, 0.3387, 0.1589], ["O", 0.1199, 0.8533, 0.6936], ["Al", 0.3651, 0.3776, 0.7826], ["O", 0.9291, 0.6977, 0.6571], ["Mg", 0.6513, 0.897, 0.6583], ["O", 0.2781, 0.8419, 0.1475], ["Al", 0.8643, 0.07, 0.5684], ["O", 0.6369, 0.6647, 0.9527], ["O", 0.6193, 0.2443, 0.0593], ["O", 0.6923, 0.9884, 0.0077], ["Mg", 0.1139, 0.9508, 0.8429], ["O", 0.9878, 0.4388, 0.7117], ["O", 0.0426, 0.0351, 0.2881], ["Al", 0.116, 0.937, 0.5705], ["O", 0.6366, 0.5723, 0.3661], ["O", 0.1122, 0.5907, 0.0782], ["O", 0.6281, 0.0117, 0.3439], ["O", 0.5329, 0.7834, 0.2247], ["Mg", 0.385, 0.8941, 0.7663], ["Mg", 0.3859, 0.2717, 0.3221], ["O", 0.7846, 0.1277, 0.452], ["O", 0.4219, 0.6773, 0.5103], ["O", 0.3116, 0.3953, 0.416], ["Al", 0.1178, 0.322, 0.9088], ["Mg", 0.3636, 0.5127, 0.1542], ["O", 0.3578, 0.4659, 0.6603], ["O", 0.0675, 0.4652, 0.2859], ["O", 0.0124, 0.2517, 0.1893], ["O", 0.4443, 0.8846, 0.9274], ["Mg", 0.4711, 0.8426, 0.5095], ["O", 0.9459, 0.9633, 0.8344], ["Mg", 0.4891, 0.1252, 0.6601], ["Mg", 0.0195, 0.6799, 0.5104], ["O", 0.5608, 0.2916, 0.3016], ["Mg", 0.8706, 0.4116, 0.8548], ["Mg", 0.3437, 0.3151, 0.5589], ["O", 0.1797, 0.3019, 0.6005], ["Mg", 0.055, 0.43, 0.1117], ["O", 0.5423, 0.4929, 0.1311], ["Mg", 0.8169, 0.2977, 0.5012], ["O", 0.4606, 0.0318, 0.1802], ["Mg", 0.5177, 0.5472, 0.967], ["Mg", 0.9546, 0.3471, 0.3156], ["Mg", 0.5507, 0.0765, 0.054], ["Mg", 0.308, 0.5687, 0.4443], ["O", 0.8559, 0.5895, 0.8573], ["O", 0.2265, 0.4059, 0.8415], ["O", 0.8112, 0.1234, 0.2143], ["O", 0.1876, 0.3296, 0.0456], ["O", 0.3562, 0.5987, 0.003], ["Mg", 0.3337, 0.2449, 0.0332], ["Mg", 0.2961, 0.0042, 0.1948], ["O", 0.7313, 0.3895, 0.7703], ["O", 0.8076, 0.9369, 0.6016], ["Mg", 0.0191, 0.2798, 0.6425], ["Mg", 0.6031, 0.418, 0.6769], ["O", 0.3724, 0.2371, 0.7169], ["O", 0.5902, 0.5894, 0.6726], ["O", 0.8122, 0.2174, 0.8942], ["Mg", 0.132, 0.6194, 0.2457], ["Mg", 0.6152, 0.6319, 0.2087], ["O", 0.0804, 0.8395, 0.4582], ["Mg", 0.073, 0.7632, 0.062], ["Mg", 0.1025, 0.1372, 0.4307], ["Mg", 0.227, 0.15, 0.7045], ["O", 0.1172, 0.6107, 0.79], ["O", 0.49, 0.4079, 0.857], ["O", 0.0865, 0.203, 0.8114], ["O", 0.2458, 0.1023, 0.0715], ["Mg", 0.3651, 0.7667, 0.2666], ["O", 0.3913, 0.3336, 0.161], ["O", 0.262, 0.0139, 0.8054], ["Al", 0.9679, 0.5892, 0.7533], ["Mg", 0.642, 0.4084, 0.3864], ["O", 0.2527, 0.1514, 0.3205], ["Mg", 0.7022, 0.6456, 0.7898], ["Mg", 0.602, 0.1805, 0.4297], ["O", 0.1489, 0.5618, 0.5235], ["O", 0.9916, 0.3898, 0.9603], ["Mg", 0.954, 0.1304, 0.8847], ["Mg", 0.8782, 0.7531, 0.219], ["O", 0.6451, 0.3295, 0.5323], ["O", 0.1694, 0.8033, 0.9225], ["O", 0.0103, 0.0514, 0.552], ["O", 0.7156, 0.8211, 0.7923], ["O", 0.0447, 0.7745, 0.233], ["O", 0.9, 0.7861, 0.0481], ["O", 0.4456, 0.1755, 0.4925], ["O", 0.2977, 0.614, 0.2808], ["Mg", 0.1676, 0.4721, 0.6745], ["Al", 0.5233, 0.9317, 0.2727], ["Al", 0.0173, 0.8903, 0.3317], ["O", 0.621, 0.1738, 0.7459], ["Mg", 0.804, 0.5617, 0.3342], ["O", 0.4446, 0.153, 0.9456], ["Mg", 0.4217, 0.6207, 0.6684], ["O", 0.8589, 0.2048, 0.6522], ["O", 0.9408, 0.0677, 0.0398], ["O", 0.2237, 0.0388, 0.5525], ["O", 0.403, 0.9132, 0.3727], ["O", 0.3308, 0.7339, 0.7547], ["Al", 0.1848, 0.7441, 0.7771], ["Al", 0.7521, 0.2366, 0.7587], ["O", 0.7825, 0.6225, 0.177], ["Mg", 0.3395, 0.0601, 0.4403], ["Al", 0.9586, 0.1112, 0.1823], ["Mg", 0.7678, 0.1515, 0.0475], ["Mg", 0.3394, 0.0272, 0.9502], ["Mg", 0.6125, 0.8448, 0.9342], ["Mg", 0.1389, 0.4055, 0.4411], ["Mg", 0.2042, 0.5558, 0.942], ["Mg", 0.3333, 0.7753, 0.0007], ["O", 0.0024, 0.2853, 0.462]]}, "notes_on_the_results": {"known_limit": "Against 12 measured cases on GaN and SiC, ten of this method's conduction edges were within about 0.8 eV, as often high as low. MgO's was about 3 eV too low, and that of an oxide of Al and Ti 1.5 eV too high. So a change in the barrier for electrons between insulators was no better than predicting none. "}, "run_times": ["r²SCAN and HSE06 on the channel's crystal in our DFT code (4 atoms): 11 s on 16 vCPUs (Intel Xeon).", "melt, quench and vibrations of the glass with PET-MAD, 6 runs (126 atoms): 2,616 to 4,400 s each on 4 vCPUs (AMD EPYC).", "r²SCAN relaxation of the glass in our DFT code, 6 runs (126 atoms): 61 to 354 s each on 16 vCPUs (AMD EPYC, Intel Xeon).", "levels of the glass in our DFT code, once with HSE06 and twice with dielectric-dependent PBE0, 6 runs (126 atoms): 252 to 393 s each on 16 vCPUs (AMD EPYC, Intel Xeon).", "melt and quench of the insulator on the channel with PET-MAD, 10 runs (303 atoms): 1,163 to 2,783 s each on 16 vCPUs (AMD EPYC).", "r²SCAN relaxation of the stack in our DFT code, 10 runs (393 atoms): 304 to 831 s each on 16 vCPUs (AMD EPYC, Intel Xeon)."]}